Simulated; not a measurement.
{"formula": "YIr2Al3", "space_group": "P6/mmm", "property": "magnetic moments under pressure", "method": {"name": "r²SCAN, from cells of slightly less and more volume with the shape and atoms relaxed, at 0 K", "program": "dft", "known_error": "In our tests of r²SCAN on three strongly magnetic metals, the net moment's fall with pressure was within 12% of the measured one in two of them, but three times too small in YFe₂, and in 29 crystals whose d ln m/d ln V was 1 or more, another meta-GGA found no magnetic order in half, and typically differed by a factor of two in the rest."}, "notes": ["The values leave out spin–orbit coupling."], "caution": "The crystal's structure or ground state is in some doubt; see the notes after the results.", "structure": {"cell": {"a": 5.388, "c": 4.071}, "sites": [["Y", "1a", 0, 0, 0], ["Ir", "2c", "1/3", "2/3", 0], ["Al", "3g", 0.5, 0, 0.5]], "relaxed_in": "r²SCAN", "starting_structure": "a calculated one from the Alexandria database"}, "values": {"log_moment_slope_with_log_volume": 1.58, "hydrostatic_bulk_modulus_GPa": 152}, "ground_state": {"method": "r²SCAN", "program": "dft", "energy_above_hull_meV_per_atom": 87, "magnetic_order": "ferromagnetic", "kind_of_order_is_decided_in_this_method": false}, "notes_on_the_results": {"notes": ["With 2% less and more volume (steps of 0.02 in ln V), and the shape and atoms relaxed, in the same magnetic order, the pressure changes by +3.18 and −2.91 GPa, which is a bulk modulus of 152 GPa. Each 1% of volume changes a by 0.40% and c by 0.20%.", "The integral of the spin density's size, which is 0.09 μB per atom, changes by −3.41% when squeezed and by +2.90% when stretched, so d ln m/d ln V is 1.58. The net moment changes by −0.016 and +0.013 μB per formula unit.", "The remaining notes are on the crystal's structure and ground state.", "The magnetic order is undecided, since the lowest states are too close to rank with confidence. DFT often gives a metal weak moments that the real one lacks, so this one's may not be real."]}, "run_times": {"this_property": ["r²SCAN relaxation in a fixed cell, 5 runs (6 atoms, 972 k-points, spin-polarised, 1 step): 8 to 14 s each on 16 vCPUs (Intel Xeon), summing to 55 s."]}}